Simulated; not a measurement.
{"formula": "Pb2SeS", "space_group": "R-3m", "property": "effective masses", "method": {"name": "r²SCAN+rVV10 without spin–orbit coupling or phonons, as the bare bands' conductivity masses, averaged over each edge's carriers at 300 K", "program": "The DFT code and BoltzTraP2 26.3.1", "known_error": "In our tests on two lead chalcogenides, of whose gaps spin–orbit coupling takes much, masses without it were about four times the measured ones or more."}, "notes": ["A carrier's mass is the harmonic mean over directions.", "The distance to the next band is the least at one k-point, among the states within 0.1 eV of the edge.", "Coordinates of k are in the reciprocal axes of the conventional cell.", "The remaining notes are on the crystal's structure and ground state.", "The ground state's two gaps alone don't show whether spin–orbit coupling has inverted the bands.", "Without spin–orbit coupling, the gap in r²SCAN+rVV10 of a compound of Pb, Bi or Po can be far wider than the real one, as it is in PbTe and Bi₂Te₃.", "With spin–orbit coupling a gap in r²SCAN+rVV10 is usually too narrow, unless the bands are inverted, so it needn't be nearer the real one than the gap without."], "caution": "Some of these results are doubtful; see the notes after them.", "structure": {"cell": {"a": 4.272, "c": 20.928}, "sites": [["Pb", "6c", 0, 0, 0.2469], ["Se", "3a", 0, 0, 0], ["S", "3b", 0, 0, 0.5]], "relaxed_in": "r²SCAN+rVV10", "starting_structure": "a calculated one from the Materials Project"}, "values": {"electron_mass_mₑ": 0.18, "electron_masses_by_direction_mₑ": {"in the ab plane": 0.18, "along c": 0.17}, "electron_density_of_states_mass_mₑ": 0.4, "effective_density_of_conduction_states_at_300_K_per_cm3": 6.3e+18, "conduction_bottom_at": "zone-boundary point k = (0, 0.5, 1)", "distance_to_the_next_conduction_band_eV": 1.38, "hole_mass_mₑ": 0.15, "hole_masses_by_direction_mₑ": {"in the ab plane": 0.15, "along c": 0.16}, "hole_density_of_states_mass_mₑ": 0.31, "effective_density_of_valence_states_at_300_K_per_cm3": 4.4e+18, "valence_top_at": "Γ", "distance_to_the_next_valence_band_eV": 1.52}, "ground_state": {"method": "r²SCAN+rVV10", "program": "dft", "energy_above_hull_meV_per_atom": 4, "magnetic_order": "none"}, "notes_on_the_results": {"notes": ["Spin–orbit coupling, which is left out, takes much of HSE06's gap, so the real masses may be far from these, and even several times lighter.", "The conduction band comes within 0.02 eV of its bottom at Γ too.", "Spin–orbit coupling may invert these bands, which would make these masses false.", "The remaining notes are on the crystal's structure and ground state.", "Learned potentials relaxed some other structures of this formula and put them higher, and DFT didn't calculate them, so one may still be lower."]}, "run_times": {"this_property": ["r²SCAN+rVV10 single point with band energies, 6 runs (4 atoms, 242 k-points): from 6 s (bands at 58 k-points) to 20 s (bands at 320 k-points) on 4 vCPUs, summing to 84 s.", "BoltzTraP2, band interpolation and Boltzmann transport (4 atoms, 2 bands, 759 irreducible k-points): 28 s on 4 vCPUs (Intel Xeon).", "Together these used 7.5 vCPU-minutes."]}}